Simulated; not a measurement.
{"formula": "RuP2", "space_group": "Pnnm", "property": "relaxed structure and ground state", "method": {"name": "RPBE", "program": "dft", "in_general": "The crystal is relaxed with density functional theory in a plane-wave PAW code, using RPBE, a GGA functional, with spin. DFT starts from a learned potential's guess (PET-MAD or PET-OMat) where that lies near the starting structure, and from the starting structure too where the guess goes far. A few collinear magnetic orders are tried wherever a moment survives, and the relaxation keeps the starting symmetry unless such an order lowers it. All this is at 0 K, for perfectly ordered crystals, without zero-point energy, spin–orbit coupling, a Hubbard U or long-range dispersion forces."}, "structure": {"cell": {"a": 5.161, "b": 5.948, "c": 2.916}, "sites": [["Ru", "2a", 0, 0, 0], ["P", "4g", 0.1624, 0.3727, 0]], "relaxed_in": "RPBE", "starting_structure": "a measured one from the Crystallography Open Database", "before_relaxation": {"space_group": "Pnnm", "cell": {"a": 5.117, "b": 5.892, "c": 2.871}, "sites": [["Ru", "2a", 0, 0, 0], ["P", "4g", 0.1617, 0.3727, 0]]}}, "values": {"volume_Å3_per_atom": 14.92, "density_g_per_cm3": 6.05, "formation_energy_eV_per_atom": -0.574, "band_gap_eV": 0.5, "least_direct_gap_eV": 0.94, "magnetic_order": "none"}, "measured": ["Measured at an unlisted temperature: a = 5.117 Å, b = 5.892 Å and c = 2.871 Å (Acta Chemica Scandinavica A 31, 253, 1977; COD 9009913). The relaxed volume is 3.4% larger. In the measured cell, the relaxed fractional coordinates put every atom within 0.01 Å of its measured place."], "notes_on_the_results": {"notes": ["Relaxed RuP₂: space group Pnnm, 6 atoms in the primitive cell, 14.92 Å³ per atom, 6.05 g/cm³", "Neighbours: Ru has 6 P (2 at 2.37 and 4 at 2.39 Å) and 2 Ru at 2.92 Å [RuP₆ octahedron, angles 75 to 105°]. P has 1 P at 2.26 Å and 3 Ru (1 at 2.37 and 2 at 2.39 Å).", "Formation energy: −0.574 eV per atom, from hcp Ru (space group P6_3/mmc) and black P (space group Cmce; measured enthalpies start from red P or else from white P, which lies higher).", "Magnetism: no moments survive from a start with parallel spins.", "Band gap (RPBE): 0.50 eV, indirect, from a point near k = (0.49, 0.5, 0.14) to a point near k = (0, 0, 0.22). The least direct gap is 0.94 eV, at a point near k = (0, 0.26, 0.24). Here k is in the reciprocal axes of the conventional cell."]}, "run_times": {"this_calculation": ["RPBE single point, 3 runs (6 atoms): from 6 s (108 k-points, spin-polarised) to 7 s (480 k-points) on 4 vCPUs (Intel Xeon), summing to 19 s.", "RPBE relaxation (6 atoms, 216 k-points, 6 steps): 9 s on 4 vCPUs (Intel Xeon).", "RPBE single point with band energies, 3 runs (6 atoms, 270 k-points): from 5 s (bands at 38 k-points) to 10 s (bands at 248 k-points) on 4 vCPUs (Intel Xeon), summing to 22 s.", "Together these used 3.3 vCPU-minutes."]}}